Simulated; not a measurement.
{"formula": "BaW2TeO9", "space_group": "P2_1", "property": "relaxed structure and formation energy", "method": {"name": "r²SCAN", "program": "our DFT code", "known_error": "On oxides and halides in our tests, it missed measured formation enthalpies by 0.07 eV per atom and volumes by 1% on average. Its competing phases and elements may have used any of our builds. Put on one zero, their energies agreed within 0.13 meV per atom in nine of ten, but about one magnetic run in fifty ended in another state."}, "notes": ["A learned potential took the relaxation's first steps, and DFT finished it. No distortion of lower symmetry was looked for, except any that an order of spins or orbitals brings, so the crystal may be unstable against one.", "The values with spin–orbit coupling rest on a further run, with no atom moved. All the others leave it out. In our tests on six compounds, our DFT code and VASP differed by 0.01 eV per atom on average in the coupling's effect on the formation energy.", "The hull is built from a list of measured and predicted phases of these elements, in the same method. Most of those were relaxed by a learned potential and then loosely by DFT, which in a few left the potential's cell as it was.", "In our tests the cohesive energies of 22 transition metals missed by 0.4 eV per atom on average, and a compound carries its elements' errors in proportion.", "A label such as W1 counts that element's sites, in the structure's order.", "The formation energy is relative to bcc Ba, bcc W, trigonal Te and O₂ molecules.", "A real form can lie above another if it is made at high pressure or temperature. DFT can also misrank two forms, as r²SCAN puts rutile above anatase, and hcp Co above bcc.", "In a wide-gap oxide of Ti, V, Nb, Ta, Mo or W, the gap in r²SCAN is typically 0 to 15% below the measured edge of absorption, by our tests."], "structure": {"cell": {"a": 5.518, "b": 7.471, "c": 8.914, "beta": 90.38}, "sites": [["Ba", "2a", 0.2339, 0, 0.4372], ["W", "2a", 0.2797, 0.5201, 0.2638], ["W", "2a", 0.2777, 0.6985, 0.8243], ["Te", "2a", 0.1231, 0.2588, 0.9134], ["O", "2a", 0.0117, 0.144, 0.7037], ["O", "2a", 0.0399, 0.4813, 0.8289], ["O", "2a", 0.0494, 0.3413, 0.1254], ["O", "2a", 0.2074, 0.6779, 0.0564], ["O", "2a", 0.2123, 0.7195, 0.6314], ["O", "2a", 0.2692, 0.3719, 0.416], ["O", "2a", 0.4668, 0.9047, 0.8562], ["O", "2a", 0.4826, 0.0463, 0.1712], ["O", "2a", 0.478, 0.6844, 0.3334]], "relaxed_in": "r²SCAN", "before_relaxation": {"source": "a measured one from the Crystallography Open Database", "space_group": "P2_1", "cell": {"a": 5.49, "b": 7.446, "c": 8.887, "beta": 90.37}, "sites": [["Ba", "2a", 0.2314, 0, 0.4369], ["W", "2a", 0.2794, 0.5219, 0.2633], ["W", "2a", 0.2791, 0.6987, 0.8245], ["Te", "2a", 0.125, 0.2583, 0.9134], ["O", "2a", 0.015, 0.1484, 0.6992], ["O", "2a", 0.04, 0.4804, 0.829], ["O", "2a", 0.046, 0.3454, 0.123], ["O", "2a", 0.203, 0.6814, 0.0572], ["O", "2a", 0.222, 0.7224, 0.6335], ["O", "2a", 0.27, 0.3754, 0.415], ["O", "2a", 0.464, 0.9034, 0.8582], ["O", "2a", 0.483, 0.0474, 0.166], ["O", "2a", 0.484, 0.6874, 0.331]]}}, "values": {"formation_energy_eV_per_atom": -2.282, "energy_above_hull_meV_per_atom": 8, "cohesive_energy_eV_per_atom": 5.81, "band_gap_eV": 3.68, "gap_is_direct": false, "least_direct_gap_eV": 3.79, "density_g_per_cm3": 7.02, "volume_Å3_per_atom": 14.13, "magnetic_order": "none", "formation_energy_with_spin_orbit_eV_per_atom": -2.268, "band_gap_with_spin_orbit_eV": 3.6, "least_direct_gap_with_spin_orbit_eV": 3.72, "dimensions_of_bonding": 3, "is_polar": true, "nearest_neighbours_Å": {"W–O": 1.74, "Te–O": 1.88, "Ba–O": 2.72}, "neighbours": {"Ba": "11 O at 2.72 to 3.23 Å [1 more O at 3.53 Å]", "W1": "6 O (4 at 1.75 to 1.97 and 2 at 2.21 to 2.23 Å) [WO₆ octahedron, uneven bonds, angles 74 to 101°]", "W2": "6 O at 1.74 to 2.15 Å [WO₆ octahedron, uneven bonds, angles 71 to 103°]", "Te": "4 O at 1.88 to 2.14 Å", "O1": "1 W at 1.88 Å, 1 Te at 2.14 Å (W–O–Te 108°) and 2 Ba at 2.89 and 3.23 Å", "O2": "1 Te at 1.88 Å, 1 W at 2.09 Å (Te–O–W 123°) and 1 Ba at 2.81 Å", "O3 and O4": "1 Te at 1.94 to 2.03 Å and 2 W at 2.11 to 2.23 Å", "O5 and O9": "1 W at 1.76 Å and 2 Ba at 2.72 to 3.02 Å", "O6": "1 W at 1.75 Å and 3 Ba (1 at 2.79, 1 at 3.18 and 1 at 3.22 Å)", "O7": "2 W at 1.88 and 1.97 Å (132° apart)", "O8": "1 W at 1.74 Å and 1 Ba at 2.77 Å"}, "shortest_distances_of_other_pairs_Å": {"W–W": 3.52, "Ba–W": 3.77}, "lowest_mixture_of_other_formulas": [{"formula": "BaWO4", "space_group": "I4_1/a", "share_of_atoms": 0.462, "formation_energy_eV_per_atom": -2.875, "structure_is_from": "the Materials Project"}, {"formula": "WO3", "space_group": "Pbcn", "share_of_atoms": 0.308, "formation_energy_eV_per_atom": -2.313, "structure_is_from": "the Materials Project"}, {"formula": "TeO2", "space_group": "P4_32_12", "share_of_atoms": 0.231, "formation_energy_eV_per_atom": -1.056, "structure_is_from": "the Materials Project"}], "energy_above_that_mixture_meV_per_atom": 0}, "measured": ["Measured at 293 K: a = 5.490 Å, b = 7.446 Å, c = 8.887 Å and β = 90.37° (Ra et al., Journal of the American Chemical Society, 2003; COD 4113868). The relaxed volume is 1.1% larger. In the measured cell, the relaxed fractional coordinates put every atom within 0.06 Å of its measured place.", "Measured: volume 13.97 Å³/atom (293 K, diffraction)."], "notes_on_the_results": {"notes": ["Through its 11 O, Ba shares faces with 2 Ba, edges with 2 Ba, 4 W and 1 Te, and corners with 2 Ba, 3 W and 1 Te. Through its 6 O, W1 shares edges with 3 Ba and 1 Te, and corners with 1 Ba, 3 W (W–O–W 132 to 145°) and 1 Te. Through its 6 O, W2 shares edges with 1 Ba and 1 Te, and corners with 2 Ba, 3 W (W–O–W 132 to 145°) and 1 Te. Through its 4 O, Te shares edges with 1 Ba and 2 W, and corners with 1 Ba and 2 W.", "The crystal lies 8 meV per atom above another structure of this formula, in space group Pnma. That structure has a formation energy of −2.291 eV per atom and 14.9 Å³ per atom, and is listed with 52 atoms in its primitive cell. On its own mesh of k-points, that structure's gap is 3.4 eV in r²SCAN. The Materials Project or the COD lists a sample in that space group.", "The relaxed crystal is itself among the listed phases, one from the Materials Project, and the Materials Project or the COD lists a sample in its space group.", "No moments survive from a start with parallel spins.", "The band gap is indirect, from a point near k = (0.31, 0, 0) to the zone-boundary point k = (0.5, 0.5, −0.5). The least direct gap lies at a point near k = (0.08, 0.01, 0.26). Here k is in the reciprocal axes of the conventional cell."]}, "run_times": {"relaxation_and_ground_state": ["The learned potential PET-MAD, first guess at the structure, which DFT may not use (26 atoms): 17 s on 4 vCPUs (AMD EPYC).", "Our DFT code, r²SCAN single point, 2 runs (26 atoms, 24 k-points): 20 s and 39 s (spin-polarised) on 4 vCPUs (AMD EPYC).", "Our DFT code, r²SCAN single point (26 atoms, 112 k-points): 17 s on 16 vCPUs (AMD EPYC).", "Our DFT code, r²SCAN relaxation (26 atoms, 24 k-points, 8 steps): 35 s on 16 vCPUs (Intel Xeon).", "Our DFT code, r²SCAN single point with band energies, 3 runs (26 atoms, 24 k-points): from 11 s (bands at 15 k-points) to 28 s (bands at 65 k-points) on 16 vCPUs, summing to 55 s.", "Our DFT code, r²SCAN+SOC single point with band energies (26 atoms, 24 k-points, bands at 15 k-points): 40 s on 16 vCPUs (AMD EPYC).", "Together these used 44 vCPU-minutes."]}}